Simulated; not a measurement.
{"formula": "C11H13N2O2PS", "space_group": "P-1", "property": "relaxed structure and formation energy", "method": {"name": "r²SCAN+rVV10", "program": "dft", "known_error": "On molecular and organic crystals with hydrogen in our tests, none with a Hubbard U, it put 14 formation energies 0.1 eV per atom below their measured enthalpies, and made volumes 5% too small, on average. Its competing phases and elements may have used any of our builds. Put on one zero, their energies agreed within 0.13 meV per atom in nine of ten, but about one magnetic run in fifty ended in another state."}, "notes": ["The hull is built from a list of measured and predicted phases of these elements, in the same method. Most of those were relaxed by a learned potential and then loosely by DFT, which in a few left the potential's cell as it was.", "The formation energy leaves out zero-point energy, which matters with so much hydrogen.", "The cohesive energy is relative to free atoms, and not to free molecules.", "An organic compound can lie far above the hull and still keep, since its bonds change only over high barriers.", "The groups are judged by their atoms' distances, and leave out bonds to metals.", "A label such as C1 counts that element's sites, in the structure's order.", "Our list of phases has no other structure of this formula, so none was compared.", "In a crystal of molecules, the gap in r²SCAN+rVV10 was typically 35 to 45% narrower than by G₀W₀ in our tests."], "structure": {"cell": {"a": 6.813, "b": 9.796, "c": 10.185, "alpha": 61.21, "beta": 77.49, "gamma": 83.14}, "sites": [["C", "2i", 0.1048, 0.254, 0.059], ["C", "2i", 0.1094, 0.1044, 0.1824], ["C", "2i", 0.1123, 0.657, 0.601], ["C", "2i", 0.2045, 1.0008, 0.8309], ["C", "2i", 0.2073, 0.9304, 0.4411], ["C", "2i", 0.2241, 0.0751, 0.2935], ["C", "2i", 0.2198, 0.3702, 0.0436], ["C", "2i", 0.3102, 0.1417, 0.693], ["C", "2i", 0.3154, 0.5745, 0.6167], ["C", "2i", 0.343, 0.1933, 0.2726], ["C", "2i", 0.3429, 0.3396, 0.1482], ["H", "2i", 0.0003, 0.5828, 0.6061], ["H", "2i", 0.0118, 0.2774, 0.976], ["H", "2i", 0.0576, 0.6888, 0.6915], ["H", "2i", 0.2045, 1.0021, 0.9376], ["H", "2i", 0.2137, 0.4862, 0.9485], ["H", "2i", 0.2735, 0.8921, 0.8371], ["H", "2i", 0.3022, 0.4652, 0.7228], ["H", "2i", 0.3614, 0.1178, 0.597], ["H", "2i", 0.3681, 0.5464, 0.5236], ["H", "2i", 0.4264, 0.646, 0.6166], ["H", "2i", 0.4313, 0.184, 0.7177], ["H", "2i", 0.4339, 0.167, 0.3573], ["H", "2i", 0.4328, 0.431, 0.1348], ["P", "2i", 0.0615, 0.7981, 0.3051], ["O", "2i", 0.1584, 0.2674, 0.6519], ["O", "2i", 0.2675, 0.9225, 0.5499], ["N", "2i", 0.001, 0.9843, 0.1987], ["N", "2i", 0.1177, 0.8032, 0.4557], ["S", "2i", 0.2601, 0.6911, 0.2205]], "relaxed_in": "r²SCAN+rVV10", "before_relaxation": {"source": "a measured one from the Crystallography Open Database", "space_group": "P-1", "cell": {"a": 6.935, "b": 9.983, "c": 10.487, "alpha": 61.63, "beta": 78.83, "gamma": 83.14}, "sites": [["C", "2i", 0.1124, 0.2465, 0.0611], ["C", "2i", 0.114, 0.1021, 0.181], ["C", "2i", 0.1155, 0.6633, 0.5859], ["C", "2i", 0.1996, 0.999, 0.8274], ["C", "2i", 0.2058, 0.9315, 0.4349], ["C", "2i", 0.2228, 0.0737, 0.2917], ["C", "2i", 0.2226, 0.3591, 0.0493], ["C", "2i", 0.2951, 0.1375, 0.6988], ["C", "2i", 0.312, 0.5822, 0.6112], ["C", "2i", 0.3374, 0.1884, 0.2744], ["C", "2i", 0.3392, 0.3299, 0.1543], ["H", "2i", 0.0252, 0.5955, 0.587], ["H", "2i", 0.0372, 0.2669, 0.9891], ["H", "2i", 0.0641, 0.6869, 0.6661], ["H", "2i", 0.2102, 0.9967, 0.9193], ["H", "2i", 0.2189, 0.456, 0.9701], ["H", "2i", 0.26, 0.9063, 0.8272], ["H", "2i", 0.2974, 0.491, 0.7034], ["H", "2i", 0.3404, 0.1179, 0.6155], ["H", "2i", 0.3626, 0.5561, 0.5336], ["H", "2i", 0.4015, 0.6475, 0.6128], ["H", "2i", 0.4068, 0.1644, 0.7241], ["H", "2i", 0.4141, 0.169, 0.3453], ["H", "2i", 0.4175, 0.4052, 0.1433], ["P", "2i", 0.068, 0.8031, 0.2972], ["O", "2i", 0.1457, 0.2603, 0.6635], ["O", "2i", 0.2619, 0.9248, 0.541], ["N", "2i", 0.0079, 0.9841, 0.1938], ["N", "2i", 0.1231, 0.8069, 0.4447], ["S", "2i", 0.261, 0.6968, 0.2193]]}}, "values": {"formation_energy_eV_per_atom": -0.229, "energy_above_hull_meV_per_atom": 201, "cohesive_energy_eV_per_atom": 4.8, "band_gap_eV": 3.22, "gap_is_direct": true, "least_direct_gap_eV": 3.22, "density_g_per_cm3": 1.53, "volume_Å3_per_atom": 9.69, "magnetic_order": "none", "covalent_groups_of_non_metals_per_formula_unit": {"C11H13N2O2PS": 1}, "dimensions_of_bonding": 0, "is_polar": false, "nearest_neighbours_Å": {"C–H": 1.08, "C–O": 1.23, "C–C": 1.38, "C–N": 1.38, "P–O": 1.59, "P–S": 1.92}, "neighbours": {"C1, C7, C10 and C11": "1 H at 1.08 to 1.09 Å and 2 C at 1.38 to 1.40 Å (C–C–C 119 to 121°)", "C2": "1 N at 1.39 Å and 2 C at 1.40 and 1.41 Å", "C3 and C4": "2 H at 1.09 Å (108 to 109° apart), 1 N at 1.47 to 1.48 Å and 1 C at 1.52 to 1.53 Å (N–C–C 103 to 113°)", "C5": "1 O at 1.23 Å, 1 N at 1.38 Å and 1 C at 1.48 Å", "C6": "3 C (1 at 1.40, 1 at 1.41 and 1 at 1.48 Å)", "C8": "2 H at 1.09 Å (112° apart), 1 O at 1.47 Å and 1 C at 1.53 Å (O–C–C 106°)", "C9": "3 H at 1.09 Å and 1 C at 1.52 Å", "H1, H2, H3, H4, H5, H6, H7, H8, H9, H10, H11, H12 and H13": "1 C at 1.08 to 1.09 Å", "P": "1 O at 1.59 Å, 2 N at 1.67 and 1.68 Å and 1 S at 1.92 Å", "O1": "1 C at 1.47 Å and 1 P at 1.59 Å (C–O–P 112°)", "O2": "1 C at 1.23 Å", "N1 and N2": "2 C at 1.38 to 1.48 Å (118 to 125° apart) and 1 P at 1.67 to 1.68 Å", "S": "1 P at 1.92 Å"}, "lowest_mixture_of_other_formulas": [{"formula": "C", "share_of_atoms": 0.317}, {"formula": "CH4", "space_group": "I-43m", "share_of_atoms": 0.25, "formation_energy_eV_per_atom": -0.258, "structure_is_from": "the Materials Project"}, {"formula": "(NH4)4P2O7", "space_group": "C2/c", "share_of_atoms": 0.207, "formation_energy_eV_per_atom": -1.087, "structure_is_from": "the Materials Project"}, {"formula": "NH4PO2N2H4", "space_group": "P2_1/c", "share_of_atoms": 0.117, "formation_energy_eV_per_atom": -0.828, "structure_is_from": "the Materials Project"}, {"formula": "(NH4)2P2S6", "space_group": "I222", "share_of_atoms": 0.096, "formation_energy_eV_per_atom": -0.406, "structure_is_from": "our own calculations"}, {"formula": "(NH4)2S", "space_group": "Fm-3m", "share_of_atoms": 0.013, "formation_energy_eV_per_atom": -0.377, "structure_is_from": "OQMD"}], "energy_above_that_mixture_meV_per_atom": 201}, "measured": ["Measured at 298 K: a = 6.935 Å, b = 9.983 Å, c = 10.487 Å, α = 61.63°, β = 78.83° and γ = 83.14° (Acta Crystallographica E, 2003; COD 2202223). The relaxed volume is 7.2% smaller. In the measured cell, the relaxed fractional coordinates put every atom but H within 0.14 Å of its measured place, and every H within 0.29 Å. A measured place of H is often rough, above all where it was found with X-rays, which hardly see H and put it too near the atom that it is bonded to."], "notes_on_the_results": {"notes": ["DFT reaches this structure both by itself and after a learned potential has taken the relaxation's first steps. No distortion of lower symmetry was looked for, except any that an order of spins or orbitals brings, so the crystal may be unstable against one.", "Its volume ends 7% smaller than in the measured structure from which it began. The calculation leaves out thermal and zero-point expansion.", "The strongest bonds, judged by their lengths, form separate C₁₁H₁₃PO₂N₂S groups, and the shortest contact between those is H–H at 1.99 Å. Between atoms other than H it is C–O at 3.14 Å.", "The formation energy is relative to graphite, H₂ molecules, black P (measured enthalpies usually start from red P or else from white P, which lies higher), O₂ molecules, N₂ molecules and orthorhombic S₈.", "No moments survive from a start with parallel spins.", "The band gap is direct, at the zone-boundary point k = (0.5, 0, 0.5). The valence bands are as high at the zone-boundary point k = (0.5, 0, 0), to within 0.01 eV. Here k is in the reciprocal axes of the conventional cell."]}, "run_times": {"relaxation_and_ground_state": ["The learned potential PET-MAD, first guess at the structure, which DFT may not use (60 atoms): 47 s on 4 vCPUs (AMD EPYC).", "r²SCAN+rVV10 single point, 2 runs (60 atoms, 24 k-points, spin-polarised): 14 to 33 s each on 16 vCPUs.", "r²SCAN+rVV10 relaxation, 3 runs (60 atoms): from 19 s (12 k-points, 12 steps) to 49 s (24 k-points, 14 steps) on 16 vCPUs, summing to 97 s.", "r²SCAN+rVV10 single point with band energies, 3 runs (60 atoms, 24 k-points): from 20 s (bands at 15 k-points) to 50 s (bands at 77 k-points) on 16 vCPUs (Intel Xeon), summing to 1.9 min.", "Together these used 73 vCPU-minutes."]}}